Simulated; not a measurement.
{"molecule": "Ta(SH)4", "what": "The cross section and rate for the ionisation of tetrakis(sulfanyl)tantalum by electrons, with its polarisability, in the gas", "formula": "H4S4Ta", "ligands": {"SH": "sulfanyl"}, "about": "Each species is calculated as one molecule in vacuum, in its lowest form found. Molecules are chosen to fill series, and some have never been made.", "series": ["The ions of M(SH)4, in the gas", "The ions of TaX4, in the gas", "The ions of Ta(SH)ₙ, in the gas"], "method": {"structure": "The lowest form found of the neutral, a doublet, from starts that the learned potential OrbMol-v2 proposed. It was relaxed in ωB97X-D3(BJ), in PySCF.", "cross_section": "The binary-encounter-Bethe (BEB) model of Kim and Rudd (Phys. Rev. A 50, 3954), a formula with no fitted constant, on the binding and kinetic energies of Hartree–Fock orbitals from PySCF 2.15.1. Those are in def2-TZVP. The level with the largest share (94%) of the orbital that ωB97X-D3(BJ)'s ion lacks is moved to ωB97M-V's vertical ionisation energy, as is any that lies above that, and the others keep Hartree–Fock's energies, which are often too deep. The rates depend strongly on those levels, so they're rougher than the peak. It's the total over all the ions that a collision gives, but leaves out excitation followed by autoionisation. Orbitals of like energies are listed together. Atoms beyond Ne have that basis uncontracted, and SBKJC core potentials, after Huo and Kim (Chem. Phys. Lett. 319, 576). Ionisation from those cores is left out.", "on_G₀W₀'s_levels": "The same sum, on ωB97X-D3(BJ)'s orbitals in that basis, with their binding energies from PySCF's G₀W₀ (density-fitted, by analytic continuation), and with no level moved. Each estimates a band of the photoelectron spectrum, without spin–orbit coupling, though beyond about 20 eV a real band often breaks up into satellites. Levels that DFT puts deeper than 40 eV only keep DFT's energies, and are marked so. A level's make-up is Löwdin's, in the free atoms' orbitals. Each spin has levels of its own, which only roughly stand for the ion's multiplets.", "dipole_and_polarisability": "ωB97M-V without its VV10 term, in PySCF, with all electrons in x2c-TZVPPall and diffuse functions. The polarisability is the electronic part alone, from the dipole in small static fields."}, "checks_against_measurements": ["On 1 measured peak cross section of a transition metal's compound, BEB on Hartree–Fock's levels is off by 0.30 Å² (2.0%), but that is too few to judge. BEB on G₀W₀'s levels is off by 9.7%.", "The rates, and the cross sections away from the peak, aren't checked.", "On 23 measured first photoelectron bands of transition metals' compounds (mostly closed shells), G₀W₀ is off by a mean of 0.25 eV (2.6%) and at most 0.7 eV, which passes the limit of 5% that was set beforehand. Their deeper levels aren't checked.", "On 16 measured polarisabilities (of hydrides, halides, three metallocenes and OsO4), ωB97M-V is off by a mean of 0.31 Å³ (3.6%), which passes the limit of 6% that was set beforehand, as do its trends. It had no case like this one, so this counts as unchecked."], "vertical_ionisation_energy_eV": {"ωB97M-V": 7.42, "PBE0-D3(BJ)": 7.34, "r²SCAN-D4": 7.22, "B2GP-PLYP-D3(BJ)": 7.17, "CCSD(T)": 7.27}, "Hartree–Fock_orbitals_[binding_eV,kinetic_eV,electrons]": [[9.3, 38.3, 1, "moved to the ionisation energy"], [10.0, 19.2, 2], [10.9, 17.8, 2], [11.1, 17.2, 2], [11.8, 18.0, 2], [12.0, 22.3, 4], [12.3, 23.4, 2], [12.9, 18.8, 2], [15.1, 19.7, 3], [15.5, 19.0, 4], [16.1, 19.5, 1], [26.1, 13.2, 6], [26.6, 11.7, 2], [49.8, 46.5, 2], [51.0, 46.3, 3], [52.0, 45.7, 1], [89.6, 35.9, 2]], "BEB_cross_section_Å²": {"8 eV": 0.068, "10 eV": 0.315, "12 eV": 1.18, "15 eV": 4.18, "20 eV": 9.29, "30 eV": 15.4, "50 eV": 19.5, "70 eV": 19.8, "100 eV": 18.6, "200 eV": 14.1, "500 eV": 7.95, "1000 eV": 4.74}, "its_peak": {"eV": 63, "Å²": 19.9}, "BEB_rate_coefficient_for_Maxwellian_electrons_m³_per_s": {"kT = 2 eV": {"value": 7.9e-16, "with_the_methods'_highest_and_lowest_ionisation_energies": [7.9e-16, 8.5e-16]}, "kT = 3 eV": {"value": 5.7e-15, "with_the_methods'_highest_and_lowest_ionisation_energies": [5.7e-15, 5.9e-15]}, "kT = 5 eV": {"value": 3.4e-14, "with_the_methods'_highest_and_lowest_ionisation_energies": [3.4e-14, 3.4e-14]}, "kT = 10 eV": {"value": 1.6e-13, "with_the_methods'_highest_and_lowest_ionisation_energies": [1.6e-13, 1.6e-13]}}, "on_G₀W₀'s_levels": {"G₀W₀_levels_[binding_eV,kinetic_eV,electrons,make-up]": [[7.3, 38.1, 1, "76% Ta 5d"], [9.5, 19.3, 2, "99% S 3p"], [10.2, 18.2, 2, "94% S 3p"], [10.5, 17.6, 2, "94% S 3p"], [11.1, 18.8, 2, "72% S 3p, 27% Ta 5d"], [11.1, 23.0, 3, "80% S 3p"], [11.3, 23.6, 3, "74% S 3p, 20% Ta 5d"], [12.0, 18.9, 2, "79% S 3p"], [14.1, 19.8, 4, "56% S 3p, 25% H 1s"], [14.4, 18.7, 3, "58% S 3p, 25% H 1s"], [14.7, 19.0, 1, "53% S 3p, 22% H 1s"], [22.1, 13.3, 6, "73% S 3s"], [22.5, 11.8, 2, "68% S 3s"], [45.5, 46.3, 3, "98% Ta 5p", "DFT's"], [46.1, 46.1, 3, "98% Ta 5p", "DFT's"], [80.2, 36.5, 2, "98% Ta 5s", "DFT's"]], "BEB_cross_section_Å²": {"8 eV": 0.0875, "10 eV": 0.43, "12 eV": 2.02, "15 eV": 5.73, "20 eV": 11.4, "30 eV": 18.2, "50 eV": 22.4, "70 eV": 22.5, "100 eV": 21.0, "200 eV": 15.7, "500 eV": 8.77, "1000 eV": 5.21}, "its_peak": {"eV": 60, "Å²": 22.7}, "BEB_rate_coefficient_for_Maxwellian_electrons_m³_per_s": {"kT = 2 eV": 1.1e-15, "kT = 3 eV": 7.6e-15, "kT = 5 eV": 4.3e-14, "kT = 10 eV": 1.9e-13}, "agreement": "Its first level, at 7.29 eV, is 2% below ωB97M-V's vertical ionisation energy. Its peak is 14% above that on Hartree–Fock's levels, and its rate at kT = 3 eV is 34% above theirs."}, "in_ωB97M-V": {"dipole_moment_D": 1.27, "mean_polarisability_Å³": 19.9}, "atoms_in_ωB97X-D3(BJ)_Å": "Ta 0.000 0.000 0.000; S -1.803 0.233 1.493; H -2.065 -1.083 1.578; S -0.576 0.633 -2.175; H -1.485 -0.328 -2.422; S 1.723 1.405 0.706; H 1.803 1.004 1.988; S 0.644 -2.249 0.039; H 1.575 -2.206 -0.930", "run_times": ["ωB97X-D3(BJ) relaxations of a neutral species, with its vibrations, and its single points in four functionals and with spin–orbit coupling, and its ions at that structure, its Hartree–Fock orbitals and its dipole in small fields, in PySCF (9 atoms): 1,228 s on 8 vCPUs (Intel Xeon).", "ωB97X-D3(BJ) single points of a neutral and its cation, with the neutral's Hartree–Fock orbitals and G0W0 levels, in PySCF (9 atoms): 111 s on 8 vCPUs (Intel Xeon)."]}